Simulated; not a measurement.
{"material": "amorphous Si₄O₅N₂", "defect": "F in place of N", "method": "These results are calculated by density functional theory, in the hybrid HSE06 unless a key names another functional. The film is modelled by 6 periodic cells, with no surface, which were chosen from 32 for a low energy, a wide gap and few dangling bonds. First learned NEP potentials quenched them from the melt at about 4 K/ps and a chosen density, with springs against gas molecules, and the learned PET-MAD-S 1.6 annealed those. r²SCAN then aged each by keeping whichever of over 100 local disturbances lowered it, and r²SCAN+rVV10 relaxed it to zero stress. Plain r²SCAN then relaxed its atoms once more. Each site is a random N atom of a cell. The film only relaxes about the defect, and isn't melted or annealed with it, so an impurity that was there during growth may be bonded otherwise. Our plane-wave PAW DFT code relaxed each charge at fixed volume and spin, first in r²SCAN (500 eV) from distorted starts and from the neighbouring charges' structures, and then in HSE06 (450 eV) from the best of those, at the k-point (¼, ¼, ¼), with Γ too for the band edges. Spin–orbit coupling and zero-point motion are left out. Charged cells have Kumagai and Oba's correction, and vertical levels that of Gake et al., both in our own code, with the film's dielectric constants from perturbation theory in r²SCAN, at Γ in one to three of its cells.", "known_error": "In our tests, mostly on vacancies, H and main-group guests in oxides and nitrides, a site's thermodynamic level in HSE06 moved by 0.05 eV in VASP at the same structures (root mean square), by 0.2 in a cell four times as large, and by 0.2 with 60% more starts, which moved a mean of six sites by 0.1. Most hardly moved, and a few by 1 eV or more. Those starts moved HSE06's vertical levels by 0.4 eV, and formation energies in both HSE06 and r²SCAN by 0.2, apart from two sites in Si₃N₄. Where we compared them, HSE06's gaps of such cells lay from about 1.5 eV under measured ones (SiO₂ and AlN) to about 1 over (Nb₂O₅), so whether a level near an edge is in a real film's gap isn't settled.", "check_against_measurements": "We found no measured level of an identified defect in an amorphous nitride. In HSE06, eleven vertical levels in amorphous oxides were 0.9 eV from measured absorption, photoemission and detrapping energies (root mean square), which misses our bar of 0.6, though an absorption also has the attraction that these leave out. The error in a change was 1.2 eV, against 2.1 for predicting none. HSE06's thermodynamic levels in two silicate glasses failed against redox potentials in melts: under 80% of pairs were in order, and changes were worse than predicting none. A melt compensates each charge and these cells don't, and the errors follow the defect's charge, by about 1 eV for each unit.", "warnings": ["Some of these results are doubtful; see the notes after them."], "definitions": "A level is the Fermi level at which two relaxed charges are equal in energy, whatever barrier lies between them. A vertical level keeps the atoms of its first charge, and has no attraction between electron and hole. Each method's edges are its own highest filled and lowest empty levels of the same cell with nothing added. They can be tail states, and they and the film's own traps can lie on the miscoordinated atoms that a fast quench leaves. U is the level at which a charge gains an electron less that at which it loses one. It is given only at sites where every carrier is on or beside the defect, so its mean needn't be the difference of the mean levels. A carrier counts as spread if under about half of it lies in a sphere of 15 atoms' volume. So small a cell can't hold a shallow, hydrogen-like state. A state with no unpaired electron is spin-restricted. Each method has its own state of each charge, which is the lowest that it found, except that one with a spread carrier has to be 0.7 eV lower to count, and one with a carrier trapped elsewhere 0.5 eV. Charges that weren't tried can be lower, as the film itself can trap further carriers. A bond is any contact within 0.45 Å of the covalent radii's sum that no third atom bridges at over 80°. Formation energies have the Fermi level at the method's own valence edge, and exchange atoms with F₂ molecules and N₂ molecules. They leave out what the glass itself gained, where undoing the defect shows a gain. An atom's spin or share is that in its Voronoi cell.", "charges_tried": ["+2", "+1", "0", "−1"], "site": "5 of 6", "place_angstrom": [10.45, 8.49, 7.92], "bonds_of_the_N_that_was_there_in_r2scan": "Si at 1.70, Si at 1.70, Si at 1.72 Å", "the_host_cells_atoms_by_number_of_bonds_in_r2scan": {"N": {"2": 1, "3": 19}, "O": {"2": 49, "3": 1}, "Si": {"4": 40}}, "structure_before_relaxing_made_from_the_r2scan_host": {"lattice_angstrom": [[11.436, -0.091, 0.064], [-0.092, 11.406, 0.148], [0.065, 0.148, 11.152]], "positions_angstrom": {"N1": [9.74, 11.21, 1.17], "N2": [2.96, 6.52, 1.05], "N3": [5.6, 7.33, 1.32], "N4": [2.16, 5.39, 9.82], "N5": [3.51, 3.82, 0.92], "N6": [4.33, 5.38, 3.16], "N7": [11.22, 1.05, 9.98], "N8": [2.45, 9.31, 1.1], "N9": [0.33, 5.61, 5.06], "N10": [7.03, 7.51, 9.93], "N11": [4.31, 1.19, 1.29], "N12": [8.2, 6.93, 7.5], "N13": [7.2, 0.73, 1.1], "N14": [5.28, 9.98, 1.99], "N15": [6.26, 11.31, 6.02], "N16": [2.19, 2.65, 9.19], "N17": [9.1, 6.66, 4.91], "N18": [1.09, 6.95, 7.54], "N19": [9.8, 6.37, 9.81], "O20": [4.19, 5.6, 5.84], "O21": [6.23, 3.07, 0.58], "O22": [2.22, 8.06, 9.94], "O23": [4.86, 5.73, 10.52], "O24": [0.94, 4.33, 7.57], "O25": [7.29, 8.11, 3.23], "O26": [6.69, 2.39, 7.07], "O27": [11.41, 8.08, 5.4], "O28": [8.11, 5.45, 2.86], "O29": [5.93, 6.0, 7.82], "O30": [3.61, 6.83, 8.09], "O31": [10.62, 11.05, 7.28], "O32": [7.74, 1.95, 4.75], "O33": [1.38, 9.65, 6.94], "O34": [5.77, 0.77, 3.4], "O35": [5.89, 3.79, 4.95], "O36": [8.21, 4.31, 6.11], "O37": [3.22, 10.98, 3.24], "O38": [0.96, 0.05, 1.4], "O39": [11.27, 3.72, 9.96], "O40": [10.38, 4.05, 3.48], "O41": [2.35, 0.18, 10.29], "O42": [8.47, 3.08, 1.95], "O43": [10.83, 7.11, 2.96], "O44": [11.01, 2.24, 1.1], "O45": [3.73, 8.16, 3.11], "O46": [1.71, 4.38, 3.02], "O47": [0.44, 7.33, 0.61], "O48": [10.23, 5.76, 7.17], "O49": [0.22, 10.03, 10.8], "O50": [4.71, 2.51, 9.94], "O51": [1.6, 0.58, 7.84], "O52": [6.08, 8.7, 7.55], "O53": [3.87, 2.71, 3.37], "O54": [4.31, 1.54, 7.54], "O55": [10.2, 5.16, 1.26], "O56": [7.99, 11.05, 3.52], "O57": [0.58, 2.87, 4.9], "O58": [8.27, 10.01, 7.29], "O59": [7.67, 9.54, 1.24], "O60": [1.11, 0.33, 5.26], "O61": [4.05, 4.14, 7.96], "O62": [9.16, 7.47, 0.86], "O63": [9.38, 10.39, 9.61], "O64": [6.46, 6.28, 4.73], "O65": [7.49, 5.68, 11.44], "O66": [6.15, 11.28, 8.44], "O67": [10.83, 0.9, 3.4], "O68": [8.9, 2.52, 10.7], "O69": [1.83, 1.58, 3.05], "Si70": [0.71, 1.43, 4.19], "Si71": [5.82, 1.01, 7.18], "Si72": [3.29, 4.06, 2.65], "Si73": [7.16, 3.13, 5.7], "Si74": [1.98, 7.77, 0.42], "Si75": [6.14, 6.56, 11.08], "Si76": [6.46, 8.71, 1.93], "Si77": [10.53, 6.76, 1.38], "Si78": [0.43, 4.24, 4.03], "Si79": [8.2, 10.95, 1.85], "Si80": [5.21, 5.24, 4.64], "Si81": [10.77, 6.86, 4.54], "Si82": [9.67, 10.0, 8.05], "Si83": [0.43, 5.59, 6.76], "Si84": [7.76, 6.69, 3.84], "Si85": [3.83, 2.69, 8.61], "Si86": [10.4, 10.98, 10.72], "Si87": [9.7, 7.01, 8.34], "Si88": [2.21, 6.85, 8.86], "Si89": [10.54, 2.49, 10.7], "Si90": [0.77, 11.15, 6.87], "Si91": [4.67, 2.62, 0.38], "Si92": [5.69, 0.29, 1.81], "Si93": [3.62, 9.64, 2.38], "Si94": [8.71, 5.83, 6.33], "Si95": [0.4, 8.38, 6.9], "Si96": [3.38, 1.22, 2.77], "Si97": [1.27, 4.06, 9.17], "Si98": [7.68, 2.35, 0.74], "Si99": [6.68, 10.19, 7.3], "Si100": [4.44, 5.62, 7.44], "Si101": [7.05, 0.5, 4.37], "Si102": [8.53, 6.79, 10.74], "Si103": [6.75, 7.35, 8.24], "Si104": [4.18, 6.84, 2.22], "Si105": [1.48, 10.52, 0.4], "Si106": [1.43, 1.13, 9.33], "Si107": [9.27, 4.42, 2.36], "Si108": [3.35, 5.38, 11.11], "Si109": [11.04, 0.76, 1.8], "F110": [10.45, 8.49, 7.92]}}, "gap_in_hse06_ev": 5.08, "gap_in_r2scan_ev": 4.14, "levels": [{"charges": "+2/+1", "above_valence_edge_in_hse06_ev": 1.5, "below_conduction_edge_in_hse06_ev": 3.58, "above_valence_edge_in_r2scan_ev": 0.76, "notes_on_hse06": ["Here a carrier lies mainly on the film's atoms beyond the defect's first neighbours at charge +1, in a trap that the film has anyway or that the defect made."]}, {"charges": "+1/0", "above_valence_edge_in_hse06_ev": 0.91, "below_conduction_edge_in_hse06_ev": 4.18, "above_valence_edge_in_r2scan_ev": 0.32, "notes_on_hse06": ["Here a carrier lies mainly on the film's atoms beyond the defect's first neighbours at charge +1, in a trap that the film has anyway or that the defect made."]}, {"charges": "0/−1", "above_valence_edge_in_hse06_ev": 3.84, "below_conduction_edge_in_hse06_ev": 1.24, "above_valence_edge_in_r2scan_ev": 3.03, "notes_on_hse06": ["Here the spin changes on the atoms beside the F, and hardly on the F itself."]}, {"charges": "+2/0", "above_valence_edge_in_hse06_ev": 1.2, "below_conduction_edge_in_hse06_ev": 3.88, "above_valence_edge_in_r2scan_ev": 0.54}], "vertical_levels": [{"from_charge": "−1", "to_charge": "0", "above_valence_edge_in_hse06_ev": 0.62, "below_conduction_edge_in_hse06_ev": 4.47}], "states_in_hse06": [{"charge": "+2", "unpaired_electrons": 0, "lowest_of_the_charges_tried_at_fermi_levels": "below 1.20 eV", "formation_energy_in_hse06_ev": -2.29, "formation_energy_in_r2scan_ev": -0.98, "correction_included_in_hse06_ev": 1.28, "bonds_of_the_added_F": "Si at 1.73, Si at 1.79 Å", "unpaired_electrons_tried_in_either_method": [0], "starts": {"HSE06": 1, "r²SCAN": 8}, "largest_force_ev_per_angstrom": 0.011, "relaxed_positions_of_atoms_that_moved_over_0.15_angstrom": {"N12": [8.13, 6.65, 7.45], "N18": [0.86, 6.96, 7.67], "O24": [1.19, 4.36, 7.56], "O25": [7.1, 8.05, 3.24], "O27": [11.19, 8.09, 5.52], "O30": [3.41, 6.76, 7.97], "O36": [8.12, 4.21, 6.03], "O48": [10.24, 5.21, 7.26], "O52": [6.14, 8.6, 7.46], "O64": [6.68, 6.11, 4.9], "Si82": [9.59, 10.22, 8.06], "Si84": [7.8, 6.7, 3.69], "Si87": [9.39, 6.01, 8.33], "Si94": [8.08, 5.82, 5.97], "F110": [10.44, 8.73, 7.93]}}, {"charge": "+1", "unpaired_electrons": 1, "carriers": "some trapped elsewhere in the film", "formation_energy_in_hse06_ev": -0.79, "formation_energy_in_r2scan_ev": -0.21, "correction_included_in_hse06_ev": 0.44, "bonds_of_the_added_F": "Si at 1.71, Si at 1.80 Å", "atoms_with_most_spin": [{"atom": "Si95", "spin": 0.69, "from_the_added_atom_angstrom": 3.2, "bonds": "O at 1.61, O at 1.66, N at 1.77 Å"}], "other_minima": [{"uncorrected_energy_over_this_in_hse06_ev": 0.23, "unpaired_electrons": 1}], "unpaired_electrons_tried_in_either_method": [1], "starts": {"HSE06": 3, "r²SCAN": 19}, "largest_force_ev_per_angstrom": 0.013, "relaxed_positions_of_atoms_that_moved_over_0.15_angstrom": {"O31": [10.71, 10.76, 7.27], "O33": [1.61, 9.59, 6.85], "Si87": [9.59, 6.78, 8.36], "Si90": [0.85, 11.01, 6.87], "Si95": [1.41, 8.14, 6.2], "F110": [10.23, 8.43, 8.11]}}, {"charge": "0", "unpaired_electrons": 0, "carriers": "on or beside the defect", "lowest_of_the_charges_tried_at_fermi_levels": "above 1.20 eV and below 3.84 eV", "formation_energy_in_hse06_ev": 0.11, "formation_energy_in_r2scan_ev": 0.11, "bonds_of_the_added_F": "Si at 1.60 Å", "shortest_new_or_shortened_unbridged_contacts_between_the_films_cations": ["Si82–Si87 at 2.35 Å"], "other_minima": [{"uncorrected_energy_over_this_in_hse06_ev": 0.29, "unpaired_electrons": 0}], "unpaired_electrons_tried_in_either_method": [0, 2], "starts": {"HSE06": 2, "r²SCAN": 31}, "largest_force_ev_per_angstrom": 0.04, "relaxed_positions_of_atoms_that_moved_over_0.15_angstrom": {"N1": [9.81, 11.36, 1.44], "N2": [3.12, 6.56, 0.89], "N3": [5.78, 7.34, 1.16], "N6": [4.4, 5.36, 3.0], "N7": [11.21, 1.08, 10.14], "N10": [6.91, 7.57, 9.54], "N12": [8.08, 6.98, 7.4], "N14": [5.39, 9.94, 1.86], "N15": [6.09, 11.37, 6.01], "N18": [0.91, 6.91, 7.55], "N19": [9.7, 6.49, 9.69], "O20": [3.99, 5.59, 5.64], "O23": [4.98, 5.76, 10.38], "O26": [6.53, 2.39, 7.1], "O27": [11.68, 8.01, 5.14], "O29": [5.75, 5.96, 7.5], "O30": [3.46, 6.82, 7.92], "O31": [10.53, 10.58, 8.06], "O32": [7.54, 2.01, 4.75], "O33": [1.24, 9.6, 6.99], "O34": [5.55, 0.74, 3.37], "O35": [5.7, 3.79, 4.97], "O36": [8.0, 4.38, 6.1], "O37": [3.33, 10.81, 3.13], "O38": [1.14, 0.25, 1.52], "O40": [10.52, 4.07, 3.37], "O43": [11.03, 6.85, 2.99], "O44": [11.07, 2.37, 1.18], "O45": [3.92, 8.08, 2.98], "O47": [0.58, 7.25, 0.6], "O48": [10.11, 5.28, 7.16], "O49": [0.16, 10.1, 11.08], "O51": [1.47, 0.51, 7.97], "O52": [5.92, 8.73, 7.22], "O53": [3.85, 2.74, 3.21], "O54": [4.12, 1.58, 7.47], "O55": [10.04, 5.17, 1.09], "O56": [7.86, 11.12, 3.64], "O57": [0.71, 2.91, 5.0], "O58": [8.07, 10.26, 7.56], "O59": [7.87, 9.57, 1.39], "O60": [0.34, 0.35, 5.68], "O61": [3.91, 4.14, 7.88], "O62": [9.33, 7.41, 0.98], "O63": [9.11, 10.56, 10.12], "O66": [5.81, 11.24, 8.4], "O67": [11.1, 1.1, 3.49], "O69": [2.29, 1.13, 3.99], "Si70": [0.82, 1.36, 4.55], "Si71": [5.63, 1.04, 7.18], "Si73": [6.99, 3.18, 5.75], "Si75": [6.28, 6.66, 10.84], "Si77": [10.72, 6.79, 1.46], "Si79": [8.25, 11.02, 2.01], "Si81": [10.84, 6.74, 4.58], "Si82": [9.19, 9.82, 8.64], "Si83": [0.25, 5.46, 6.85], "Si86": [10.36, 11.07, 10.97], "Si87": [8.7, 7.54, 8.93], "Si90": [0.45, 11.0, 7.22], "Si93": [3.75, 9.55, 2.26], "Si95": [0.44, 8.27, 6.67], "Si96": [3.62, 1.09, 2.99], "Si99": [6.49, 10.24, 7.28], "Si100": [4.23, 5.58, 7.24], "Si101": [6.87, 0.57, 4.41], "Si102": [9.03, 6.25, 11.13], "Si103": [6.5, 7.33, 7.88], "Si104": [4.36, 6.81, 2.05], "Si105": [1.5, 10.58, 0.54], "Si108": [3.47, 5.4, 10.97], "Si109": [11.17, 0.92, 1.91], "F110": [10.32, 8.33, 7.07]}}, {"charge": "−1", "unpaired_electrons": 1, "carriers": "on or beside the defect", "lowest_of_the_charges_tried_at_fermi_levels": "above 3.84 eV", "formation_energy_in_hse06_ev": 3.95, "formation_energy_in_r2scan_ev": 3.14, "correction_included_in_hse06_ev": 0.34, "bonds_of_the_added_F": "Si at 1.61 Å", "shortest_new_or_shortened_unbridged_contacts_between_the_films_cations": ["Si82–Si87 at 2.28 Å"], "atoms_with_most_spin": [{"atom": "Si95", "spin": 0.68, "from_the_added_atom_angstrom": 2.6, "bonds": "O at 1.62, O at 1.65, N at 1.77 Å"}], "unpaired_electrons_tried_in_either_method": [1], "starts": {"HSE06": 1, "r²SCAN": 25}, "largest_force_ev_per_angstrom": 0.03, "relaxed_positions_of_atoms_that_moved_over_0.15_angstrom": {"N1": [9.79, 11.34, 1.41], "N15": [6.1, 11.35, 6.06], "N18": [1.21, 6.89, 7.38], "N19": [9.89, 6.67, 9.61], "O27": [11.71, 8.1, 5.05], "O31": [10.67, 10.54, 7.93], "O32": [7.53, 2.0, 4.76], "O34": [5.56, 0.7, 3.4], "O35": [5.71, 3.81, 5.02], "O36": [8.04, 4.37, 6.11], "O37": [3.31, 10.82, 3.18], "O38": [1.1, 0.24, 1.52], "O48": [10.2, 5.31, 7.1], "O49": [0.17, 10.11, 11.04], "O51": [1.55, 0.44, 7.96], "O54": [4.16, 1.63, 7.48], "O56": [7.86, 11.1, 3.64], "O58": [8.16, 10.45, 7.53], "O59": [7.81, 9.58, 1.38], "O60": [0.45, 0.31, 5.63], "O63": [9.15, 10.55, 10.04], "O65": [7.59, 5.63, 11.26], "O66": [5.87, 11.32, 8.47], "O67": [11.03, 1.1, 3.48], "O69": [2.21, 1.21, 3.86], "Si70": [0.77, 1.39, 4.51], "Si71": [5.65, 1.06, 7.2], "Si73": [7.01, 3.19, 5.75], "Si79": [8.23, 11.01, 2.0], "Si82": [9.31, 9.91, 8.53], "Si86": [10.37, 11.08, 10.94], "Si87": [9.52, 7.65, 8.36], "Si90": [0.62, 10.9, 7.13], "Si95": [1.47, 8.14, 6.14], "Si96": [3.59, 1.1, 2.98], "Si99": [6.57, 10.29, 7.38], "Si101": [6.88, 0.54, 4.43], "Si102": [8.6, 6.8, 10.6], "Si105": [1.48, 10.58, 0.53], "Si109": [11.14, 0.91, 1.9], "F110": [10.54, 7.97, 7.15]}}], "notes_on_the_results": {"warnings": ["HSE06 often shares a hole between two O in silica, as at five of our six sites of Al there, where spin resonance finds it on one.", "In Si₃N₄, in both HSE06 and r²SCAN, a longer search lowered a few sites of defects in place of N by 2 eV or more, as the network rebonded about them, so these formation energies are the least settled."]}}